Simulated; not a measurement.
{"formula": "Pd2Al", "space_group": "Pnma", "property": "relaxed structure and ground state", "method": {"name": "SCAN", "program": "VASP 6.6.1", "in_general": "The crystal is relaxed with density functional theory in VASP, a plane-wave PAW code, using SCAN, a meta-GGA functional, with spin. DFT starts from a learned potential's guess (PET-MAD or PET-OMat) where that lies near the starting structure, and from the starting structure too where the guess goes far. A few collinear magnetic orders are tried wherever a moment survives, and the relaxation keeps the starting symmetry unless such an order lowers it. All this is at 0 K, for perfectly ordered crystals, without zero-point energy, spin–orbit coupling, a Hubbard U or long-range dispersion forces. VASP gives the energies, forces and stresses, and our own optimiser moves the atoms and the cell, with the stress corrected for the finite cutoff."}, "values": {"volume_Å3_per_atom": 14.12, "density_g_per_cm3": 9.4, "formation_energy_eV_per_atom": -0.922, "band_gap_eV": 0.0, "magnetic_order": "none"}, "structure": {"cell": {"a": 5.394, "b": 4.046, "c": 7.762}, "sites": [["Pd", "4c", 0.0409, 0.25, 0.2103], ["Pd", "4c", 0.1639, 0.25, 0.5667], ["Al", "4c", 0.1947, 0.25, 0.8954]], "relaxed_in": "SCAN", "starting_structure": "a calculated one from the Materials Project", "before_relaxation": {"space_group": "Pnma", "cell": {"a": 5.42, "b": 4.072, "c": 7.813}, "sites": [["Pd", "4c", 0.0426, 0.25, 0.2118], ["Pd", "4c", 0.1658, 0.25, 0.5661], ["Al", "4c", 0.1946, 0.25, 0.8949]]}}, "notes_on_the_results": {"notes": ["Relaxed Pd₂Al: space group Pnma, 12 atoms in the primitive cell, 14.12 Å³ per atom, 9.40 g/cm³", "Neighbours: Pd1 has 5 Al (2 at 2.53, 1 at 2.58 and 2 at 2.86 Å) and 8 Pd at 2.77 to 2.96 Å. Pd2 has 5 Al (4 at 2.54 to 2.56 and 1 at 2.88 Å) and 8 Pd at 2.81 to 2.96 Å. Al has 10 Pd at 2.53 to 2.88 Å. The shortest Al–Al distance is 3.34 Å.", "Formation energy: −0.922 eV per atom, from fcc Pd (space group Fm-3m, ferromagnetic in SCAN, unlike the real metal) and fcc Al (space group Fm-3m).", "Magnetism: no moments. No lower state came from starting with parallel spins.", "Band gap (SCAN): none, so it is a metal. The density of states at the Fermi level, averaged over about 0.1 eV, is 0.38 per eV per atom."]}, "run_times": {"this_calculation": ["VASP, SCAN single point, 3 runs (12 atoms, light settings): from 4.4 min (36 k-points, spin-polarised) to 12 min (140 k-points, spin-polarised) on 4 vCPUs (AMD EPYC), summing to 25 min.", "VASP, SCAN single point (12 atoms, 280 k-points): 3.5 min on 16 vCPUs (Intel Xeon).", "The learned potential PET-OMat, finite-difference Hessian to precondition DFT's relaxation (12 atoms): 11 s on 4 vCPUs (AMD EPYC).", "VASP, SCAN relaxation (12 atoms, 120 k-points, 3 steps): 5.5 min on 16 vCPUs (Intel Xeon).", "VASP, SCAN single point with band energies (12 atoms, 280 k-points, bands at 150 k-points): 9.4 min on 16 vCPUs (AMD EPYC).", "Together these used 6.6 vCPU-hours."]}}